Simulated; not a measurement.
{"formula": "TiVMn2", "space_group": "Fm-3m", "property": "magnetic ground state among collinear orders", "method": {"name": "r²SCAN", "program": "dft", "known_error": "On metals of V to Ni other than oxides and halides in our tests, it told rightly whether a magnet has a net moment or is an antiferromagnet in 82 of 96, made strong magnets' net moments 14% too large on average, and gave moments to 13 of 22 that have no magnetic order. Its competing phases and elements may have used any of our builds. Put on one zero, their energies agreed within 0.13 meV per atom in nine of ten, but about one magnetic run in fifty ended in another state."}, "notes": ["The moments are spins alone, and a site's is that within a sphere whose radius is about 0.4 of its atom's shortest bond.", "Moments that are too large can reverse the polarisation's sign, as they do in iron.", "In our tests r²SCAN made most magnetic metals' net moments too large, a few by over half. A weak moment can be several times too large, and even a large one may not be real."], "caution": "Some of these results are doubtful; see the notes after them.", "values": {"magnetic_order": "ferrimagnetic", "kind_of_order_is_decided_in_this_method": true, "net_moment_μB_per_formula_unit": 0.86, "magnetisation_T": 0.19, "site_moments_μB": {"Ti": -0.75, "V": -1.65, "Mn": 1.95}, "spin_polarisation_at_fermi_level_percent": -67, "list_of_orders": [{"order": "the ground state's order (spins opposed in all of the Mn–Ti pairs at 2.57 Å, all of the Mn–V pairs at 2.57 Å and none of the Mn–Mn pairs at 2.96 Å)", "energy_meV_per_magnetic_atom": 0}, {"order": "no moments", "energy_meV_per_magnetic_atom": 124}, {"order": "spins opposed in 1/3 of the Mn–Mn pairs at 2.96 Å (no moment on Ti, no moment on V and 0.4 μB on Mn)", "energy_meV_per_magnetic_atom": 124}]}, "structure": {"cell": {"a": 5.932}, "sites": [["Ti", "4a", 0, 0, 0], ["V", "4b", 0.5, 0.5, 0.5], ["Mn", "8c", 0.25, 0.25, 0.25]], "relaxed_in": "r²SCAN", "starting_structure": "a calculated one from the Open Quantum Materials Database"}, "ground_state": {"method": "r²SCAN", "program": "dft", "energy_above_hull_meV_per_atom": 22}, "notes_on_the_results": {"notes": ["By their coarse meshes of k-points, the list's energies can be several meV off.", "The polarisation is averaged over about 0.1 eV, and is negative since it favours the minority spin.", "Another structure of this formula, one from OQMD in space group P4/mmm, lies 17 meV per atom below the crystal.", "Spins are opposed in all of the Mn–V pairs at 2.57 Å and in none of the Mn–Mn pairs at 2.97 Å.", "This is the lowest state found from 17 collinear starts. The list's distances and energies, per V or Mn atom, are from rougher runs with fewer k-points, on the structure relaxed from parallel spins. Some spins of a parallel start turned over by themselves, so there is no relaxed parallel state to compare with. The list leaves out further states, from +124 up."]}}